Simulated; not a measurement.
{"formula": "Cd4ZnSe5", "space_group": "R3m", "property": "point defect", "of": {"defect": "In on Cd's site", "site": ["Cd", "3a", 0, 0, 0.4018]}, "method": {"name": "HSE06 supercell at one k-point, with the atoms held where r²SCAN+rVV10 left them after a search in PBEsol, and corrected for its size", "program": "VASP 6.6.1, with our DFT code for the band gap and the permittivities, and pydefect 0.10.1 for the correction"}, "notes": ["Charges from +1 to −1 were calculated, in a supercell of 70 atoms whose images lie 11.2 Å apart. There, at one mean-value k-point, away from Γ, VASP relaxed 14 defect structures with PBEsol, and then, with r²SCAN+rVV10, the best at each charge that the defect held. A relaxation stops, often at its first step in the second functional, once it is predicted to gain under 4 meV more in the first or 8 meV in the second, and that gain is counted. One that runs out of steps may have up to 50 meV left. The size correction (after Kumagai and Oba) uses a static permittivity of 9.7 to 10.1 by axis. Of three sites it is on the one that is lowest at a charge of +1, by 0.01 and 0.03 eV in PBEsol. Its other charges were started only there, and on another site its levels may differ. Of the four sites that Cd has, only three were calculated.", "Only the nearest neighbours are listed, so longer bonds may be left out.", "A shallow level's depth isn't the hybrid's own, since the model takes its mass and permittivity from the study in r²SCAN."], "caution": "The crystal's structure or ground state is in some doubt; see the notes after the results.", "values": {"host_band_gap_eV": 1.57, "stable_charges": [1, 0], "transition_levels": [{"charges": "+1/0", "above_valence_band_eV": 1.55, "below_conduction_band_eV": 0.02, "kind": "shallow donor"}]}, "structure": {"cell": {"a": 4.24, "c": 52.336}, "sites": [["Cd", "3a", 0, 0, 0], ["Cd", "3a", 0, 0, 0.1965], ["Cd", "3a", 0, 0, 0.4018], ["Cd", "3a", 0, 0, 0.5983], ["Zn", "3a", 0, 0, 0.7986], ["Se", "3a", 0, 0, 0.0503], ["Se", "3a", 0, 0, 0.2468], ["Se", "3a", 0, 0, 0.4523], ["Se", "3a", 0, 0, 0.6485], ["Se", "3a", 0, 0, 0.8452]], "relaxed_in": "r²SCAN+rVV10", "starting_structure": "a calculated one from the Alexandria database"}, "ground_state": {"method": "r²SCAN+rVV10", "program": "our DFT code", "energy_above_hull_meV_per_atom": 18, "magnetic_order": "none"}, "notes_on_the_results": {"notes": ["VASP then ran HSE06 on two of the defect's structures and on the perfect cell, with the atoms held. Those are the states that were stable in r²SCAN or might become so, and the hybrid hasn't tested any other charge. The valence-band top is the perfect cell's highest level, moved by r²SCAN's step from its k-point to the true top, and the gap of 1.6 eV is HSE06's by our DFT code.", "As the Fermi level rises through the gap, the defect's charge goes from +1 to 0. (+1/0) is shallow: no deeper state of its electron was found, and a hydrogen-like model with a calculated band mass of 0.11 free-electron masses binds it by roughly 0.016 eV. No negative state was found to be stable in the gap.", "Counting from the valence-band top, the study from r²SCAN+rVV10's energies, in the same gap, has (+1/0) shallow, about 0.016 eV from the conduction-band bottom by a hydrogen-like model.", "At a charge of +1, it has 4 Se at 2.58 Å, where Cd had 4 Se at 2.63 Å.", "The remaining notes are on the crystal's structure and ground state.", "At its size, the gap in r²SCAN+rVV10 is typically 20 to 40% too narrow, by our tests, and can be under half the real one."], "on_the_method": {"known_error": "Twenty donors' levels were 0.13 eV from measured ones on average, but the eight deeper than 0.1 eV were 0.3 off and the worst 1.2."}}, "run_times": {"this_property": ["Our DFT code, r²SCAN single point, 2 runs (10 atoms): 15 s (49 k-points) and 31 s (169 k-points) on 4 vCPUs (AMD EPYC).", "Our DFT code, r²SCAN single point with band energies, 2 runs (10 atoms, 49 k-points): 15 s (bands at 3 k-points) and 25 s (bands at 28 k-points) on 4 vCPUs (AMD EPYC).", "Our DFT code, HSE06 single point (10 atoms, 64 k-points): 83 s on 16 vCPUs (Intel Xeon).", "Our DFT code, r²SCAN single point with band energies (10 atoms, 100 k-points, bands at 4 k-points): 15 s on 4 vCPUs (Intel Xeon 6975P-C).", "Our DFT code, r²SCAN DFPT Γ-point phonons, permittivity and Born charges with their ground state (10 atoms, 100 k-points, 200-point k-mesh for the density and further k-points of its own for the field's response): 6.9 min on 4 vCPUs (Intel Xeon Platinum 8488C).", "pydefect, finite-size charge corrections, 18 runs: 2 to 4 s each on 4 vCPUs, summing to 44 s.", "Its runs, timed or not, include those on the perfect crystal, and the semilocal search for the defect's structures."]}}